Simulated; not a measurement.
{"material": "amorphous Zn₅₂Si₃₀W₁₈ oxide", "nominal_atomic_percent": {"O": 62.41, "Si": 11.28, "W": 6.77, "Zn": 19.55}, "how_its_cells_were_made": "The learned potential PET-MAD-S 1.6 cooled 6 melts of about 100 atoms (starting temperature 3100 to 4300 K) at 69 to 94 K/ps, with its pressure corrected to DFT's, to 45% of their starting temperature, and then to 300 K in a few ps. VASP, in r²SCAN+rVV10 without spin, then relaxed each glass's atoms and volume at 0 K. Springs kept the hot anions from pairing. So fast a quench leaves more disorder than a real glass has, and the composition may really crystallise or unmix.", "cell": "Number 6 of 6. One cell's values scatter about the glass's.", "atoms_in_the_cell": {"O": 62, "Si": 11, "W": 7, "Zn": 19}, "structure": {"method": "A learned potential's quench, last relaxed in r²SCAN+rVV10 by our DFT code.", "cubic_cell_side_angstrom": 10.961, "positions_angstrom": {"O": [[7.58, 6.75, 8.86], [0.74, 7.66, 5.39], [0.01, 0.35, 1.65], [10.86, 7.31, 10.39], [4.18, 1.13, 8.49], [3.63, 9.23, 4.43], [6.76, 0.02, 8.5], [4.96, 5.39, 7.76], [0.01, 8.17, 1.92], [1.21, 1.05, 8.22], [9.24, 10.33, 8.47], [8.53, 1.72, 7.04], [9.29, 8.16, 6.34], [5.49, 1.12, 0.19], [3.34, 9.94, 7.43], [0.03, 6.9, 7.86], [9.68, 4.93, 5.25], [2.99, 9.06, 1.69], [2.7, 5.65, 9.49], [3.47, 3.1, 10.39], [2.68, 7.11, 3.51], [8.03, 0.46, 10.91], [0.64, 9.95, 10.19], [10.04, 1.34, 9.5], [1.14, 10.18, 3.75], [10.45, 3.42, 7.46], [8.25, 1.57, 2.71], [0.09, 1.64, 3.97], [6.9, 7.25, 5.64], [1.47, 3.52, 5.34], [7.47, 9.72, 5.25], [3.01, 3.5, 7.79], [0.97, 3.92, 2.53], [9.3, 4.98, 10.07], [5.23, 0.35, 6.13], [7.39, 5.25, 0.63], [5.52, 9.48, 10.68], [2.76, 0.42, 0.05], [6.34, 10.64, 2.41], [9.92, 5.87, 1.53], [5.31, 6.83, 10.91], [5.57, 4.41, 10.06], [5.14, 7.9, 2.63], [0.45, 9.45, 7.36], [7.83, 4.54, 7.27], [5.62, 5.16, 4.3], [3.41, 3.95, 3.41], [2.68, 1.45, 3.16], [3.05, 7.33, 7.21], [9.64, 3.19, 0.63], [6.05, 2.95, 3.06], [7.86, 8.93, 0.93], [8.02, 2.93, 4.88], [1.67, 6.29, 1.02], [2.75, 1.12, 6.08], [8.42, 4.25, 2.6], [7.69, 2.65, 9.38], [8.6, 7.6, 3.78], [5.42, 8.41, 7.94], [9.51, 10.29, 3.56], [3.09, 8.37, 9.52], [4.92, 4.92, 1.7]], "Si": [[0.19, 6.86, 0.94], [3.9, 0.43, 6.97], [5.79, 5.38, 0.42], [7.67, 2.96, 3.29], [5.0, 4.2, 3.2], [3.67, 8.4, 3.03], [10.88, 0.16, 3.27], [8.96, 4.66, 0.85], [10.86, 8.02, 6.71], [8.13, 8.23, 5.23], [3.76, 8.51, 8.04]], "W": [[3.89, 4.53, 8.9], [6.76, 10.35, 0.72], [1.62, 2.8, 3.72], [0.09, 10.72, 8.72], [9.03, 3.66, 6.33], [8.18, 1.06, 8.69], [3.99, 1.4, 10.27]], "Zn": [[2.86, 0.01, 4.45], [1.5, 10.2, 1.02], [7.45, 4.65, 9.25], [9.42, 1.38, 1.06], [9.22, 5.74, 3.57], [3.96, 8.18, 0.27], [9.17, 8.8, 2.3], [6.4, 6.54, 7.29], [0.87, 8.27, 3.61], [2.48, 5.38, 2.42], [1.54, 2.51, 6.97], [1.5, 7.19, 9.19], [7.69, 0.08, 3.86], [9.49, 6.74, 9.13], [6.31, 9.94, 6.85], [2.74, 7.54, 5.44], [6.39, 7.97, 9.7], [10.08, 3.27, 9.57], [5.94, 6.94, 3.98]]}}, "density": {"method": "The volume that VASP's r²SCAN+rVV10 gave after the learned potential's quench.", "known_error": "It was 4% from the measured density (root mean square) in 45 oxide glasses and dense films.", "g_per_cm3": 4.83}, "thermal_conductivity": {"method": "Calculated by the harmonic theory of Allen and Feldman, in r²SCAN+rVV10 without spin, by our plane-wave PAW DFT code. That relaxed the cell's atoms again at its volume, to 0.003 eV/Å, and found its force constants by perturbation theory, at 500 eV and Γ. They were interpolated to 4×4×4 wavevectors, with the long-ranged forces of the Born charges. A mode's diffusivity sums its couplings to the others by the heat flux, and we gave that sum's delta function a Gaussian's standard deviation of 1.1 meV, which is four spacings of the lower half of the modes. The modes have Bose–Einstein statistics, and the structure is frozen at every temperature. Anharmonicity, the long free paths of sound waves, any electrons' heat and a film's interfaces are left out.", "known_error": "It usually reads low, and it failed its check on films. For about 55 bulk oxide glasses at room temperature, it gave a median 0.8 of the measured value, and 0.65 to 1.1 for eight in ten. About a quarter of those were measured as diffusivities, which we multiplied by our own heat capacities. For 19 oxide and nitride films the median was 0.8 too, but that range was 0.5 to 1.6, and it predicted the changes between one laboratory's films no better than assuming none. In–Zn and In–Ga–Zn oxides read 0.45 to 0.75, and no oxide of Hf or Zr could be checked. Other temperatures are nearly unchecked, and the cold values can be much lower still, as Si₃N₄'s was at 100 K.", "at_300_k_w_per_m_k": 0.578, "along_x_y_and_z_at_300_k_w_per_m_k": [0.551, 0.576, 0.608], "by_temperature_w_per_m_k": {"100 K": 0.352, "150 K": 0.446, "200 K": 0.505, "250 K": 0.547, "300 K": 0.578, "400 K": 0.62, "500 K": 0.647, "600 K": 0.663}}, "dielectric_response": {"method": "Perturbation theory in r²SCAN+rVV10 by our DFT code, on a shifted 2×2×2 mesh, with the ions' part from the harmonic modes at Γ. One soft mode can dominate that part in a cell.", "known_error": "These weren't themselves checked against measurements. In 356 oxide cells both constants were a median 2% above those of a method in VASP, whose static constant erred by about 25% against measured oxides. That one was 1.6 to 1.8 times too high for five of nine films with much La or Zr, and only 0.4 to 0.6 of the four highest measured constants, those of Nb₂O₅, SrTa₂O₆, LaLuO₃ and a bismuth borate.", "electronic_dielectric_constant": 3.2, "static_dielectric_constant": 9.72, "mean_born_charges_e": {"O": -1.8, "Si": 3.34, "W": 4.68, "Zn": 2.2}}, "run_times": ["r²SCAN+rVV10 relaxation, perturbation theory with a field and Allen–Feldman sums in our DFT code (99 atoms): 583 s on 16 vCPUs (AMD EPYC)."]}